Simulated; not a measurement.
{"formula": "La7Ru2Sn2", "space_group": "Imm2", "property": "relaxed structure and formation energy", "method": {"name": "r²SCAN", "program": "dft", "known_error": "On alloys and other crystals with few anions or none in our tests, it missed measured formation enthalpies by 0.05 eV per atom and volumes by 1.5% on average. Its competing phases and elements may have used any of our builds. Put on one zero, their energies agreed within 0.13 meV per atom in nine of ten, but about one magnetic run in fifty ended in another state."}, "notes": ["The values with spin–orbit coupling rest on a further run, with no atom moved and the spins started along c. All the others leave it out.", "The hull is built from a list of measured and predicted phases of these elements, in the same method. Most of those were relaxed by a learned potential and then loosely by DFT, which in a few left the potential's cell as it was.", "In our tests the cohesive energies of 22 transition metals missed by 0.4 eV per atom on average, and a compound carries its elements' errors in proportion.", "The states at the Fermi level are averaged over about 0.1 eV.", "A label such as La1 counts that element's sites, in the structure's order.", "The formation energy is relative to double hcp La, hcp Ru and grey Sn.", "Our list of phases has no other structure of this formula, so none was compared.", "r²SCAN puts grey tin, the reference for Sn, about 0.1 eV per atom too far below white tin, the metal (against the real difference in Mehl et al., arXiv:2010.07168). So a metal's formation energy can be about 0.1 eV too high for each Sn atom, as our fit to measured intermetallics also finds, with a wide scatter. That changes its energy above the hull only where elemental Sn is a competing phase."], "caution": "Some of these results are doubtful; see the notes after them.", "values": {"formation_energy_eV_per_atom": -0.5, "energy_above_hull_meV_per_atom": 105, "cohesive_energy_eV_per_atom": 4.74, "band_gap_eV": 0.0, "states_at_fermi_level_per_eV_per_atom": 0.91, "unenhanced_sommerfeld_coefficient_mJ_per_K2_per_mol_of_atoms": 2.14, "density_g_per_cm3": 6.91, "volume_Å3_per_atom": 30.86, "magnetic_order": "ferromagnetic", "kind_of_order_is_decided_in_this_method": false, "net_moment_μB_per_formula_unit": 1.15, "formation_energy_with_spin_orbit_eV_per_atom": -0.501, "band_gap_with_spin_orbit_eV": 0.0, "states_at_fermi_level_with_spin_orbit_per_eV_per_atom": 0.91, "dimensions_of_bonding": 3, "is_polar": true, "nearest_neighbours_Å": {"La–Ru": 2.6, "La–Sn": 3.23}, "neighbours": {"La1": "3 Ru (2 at 3.01 and 1 at 3.39 Å, the nearest two 97° apart), 2 Sn at 3.48 Å and 4 La at 3.72 Å", "La2": "3 Ru (1 at 3.02 and 2 at 3.42 Å), 5 La (1 at 3.02, 2 at 3.57 and 2 at 3.86 Å) and 2 Sn at 3.41 Å", "La3": "1 Ru at 2.60 Å, 3 Sn (2 at 3.23 and 1 at 3.26 Å) and 6 La (2 at 3.57, 2 at 3.72 and 2 at 3.91 Å)", "La4": "2 Ru at 2.93 Å (101° apart), 3 Sn (2 at 3.57 and 1 at 3.59 Å) and 5 La (1 at 3.60, 2 at 3.86 and 2 at 3.91 Å)", "Ru1": "7 La (4 at 2.93, 2 at 3.02 and 1 at 3.39 Å)", "Ru2": "8 La (2 at 2.60, 2 at 3.01 and 4 at 3.42 Å, the nearest two 158° apart)", "Sn": "9 La at 3.23 to 3.59 Å"}, "lowest_mixture_of_other_formulas": [{"formula": "La5RuSn2", "space_group": "Pbam", "share_of_atoms": 0.727, "formation_energy_eV_per_atom": -0.713, "structure_is_from": "Alexandria"}, {"formula": "La2Ru", "space_group": "Pnma", "share_of_atoms": 0.273, "formation_energy_eV_per_atom": -0.319, "structure_is_from": "OQMD"}], "energy_above_that_mixture_meV_per_atom": 105}, "structure": {"cell": {"a": 4.507, "b": 14.951, "c": 10.074}, "sites": [["La", "2a", 0, 0, 0], ["La", "4d", 0, 0.1012, 0.4045], ["La", "4d", 0, 0.3292, 0.6495], ["La", "4d", 0, 0.3796, 0.2144], ["Ru", "2a", 0, 0, 0.6634], ["Ru", "2b", 0, 0.5, 0.6986], ["Sn", "4d", 0, 0.2287, 0.937]], "relaxed_in": "r²SCAN", "before_relaxation": {"source": "a calculated one from the Alexandria database", "space_group": "Imm2", "cell": {"a": 4.484, "b": 15.091, "c": 9.993}, "sites": [["La", "2a", 0, 0, 0], ["La", "4d", 0, 0.1006, 0.4068], ["La", "4d", 0, 0.329, 0.6505], ["La", "4d", 0, 0.3792, 0.2177], ["Ru", "2a", 0, 0, 0.669], ["Ru", "2b", 0, 0.5, 0.7056], ["Sn", "4d", 0, 0.2289, 0.938]]}}, "notes_on_the_results": {"notes": ["DFT reaches this structure both by itself and after a learned potential has taken the relaxation's first steps. No distortion of lower symmetry was looked for, except any that an order of spins or orbitals brings, so the crystal may be unstable against one.", "The magnetic order is undecided, since the lowest states are too close to rank with confidence. DFT often gives a metal weak moments that the real one lacks, so this one's may not be real."]}, "run_times": {"relaxation_and_ground_state": ["The learned potential PET-MAD, first guess at the structure, which DFT may not use (11 atoms): 18 s on 4 vCPUs (AMD EPYC).", "r²SCAN single point, 12 runs (11 atoms): from 75 s (128 k-points, light settings) to 4.0 min (128 k-points, spin-polarised, light settings) on 4 vCPUs (Intel Xeon), summing to 35 min.", "r²SCAN single point, 3 runs (11 atoms): from 30 s (288 k-points) to 83 s (288 k-points, spin-polarised) on 16 vCPUs (Intel Xeon), summing to 3.0 min.", "r²SCAN relaxation, 3 runs (11 atoms): from 33 s (135 k-points, 5 steps) to 2.7 min (135 k-points, spin-polarised, 8 steps) on 16 vCPUs (Intel Xeon), summing to 3.9 min.", "r²SCAN single point with band energies (11 atoms, 288 k-points, bands at 148 k-points, spin-polarised): 3.1 min on 16 vCPUs (Intel Xeon).", "r²SCAN single point with density of states (11 atoms, 81 k-points, 648-point k-mesh for the density of states, spin-polarised): 89 s on 16 vCPUs (Intel Xeon).", "r²SCAN+SOC single point with density of states (11 atoms, 81 k-points, 648-point k-mesh for the density of states): 4.6 min on 16 vCPUs (Intel Xeon).", "Together these used 6.6 vCPU-hours."]}}